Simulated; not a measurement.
{"formula": "Sc2MnAl", "space_group": "P4/mmm", "property": "magnetic moments under pressure", "method": {"name": "r²SCAN, from cells of slightly less and more volume with the shape and atoms relaxed, at 0 K", "program": "dft", "known_error": "In our tests of r²SCAN on three strongly magnetic metals, the net moment's fall with pressure was within 12% of the measured one in two of them, but three times too small in YFe₂, and in 29 crystals whose d ln m/d ln V was 1 or more, another meta-GGA found no magnetic order in half, and typically differed by a factor of two in the rest."}, "notes": ["The remaining notes are on the crystal's structure and ground state.", "r²SCAN can give a metal moments that are too large, or that the real one lacks, and can choose the wrong order."], "caution": "The crystal's structure or ground state is in some doubt; see the notes after the results.", "structure": {"cell": {"a": 3.403, "c": 6.692}, "sites": [["Sc", "2g", 0, 0, 0.2442], ["Mn", "1c", 0.5, 0.5, 0], ["Al", "1d", 0.5, 0.5, 0.5]], "relaxed_in": "r²SCAN", "starting_structure": "a calculated one from the Alexandria database"}, "values": {"log_moment_slope_with_log_volume": 0.59, "hydrostatic_bulk_modulus_GPa": 72.2}, "ground_state": {"method": "r²SCAN", "program": "dft", "energy_above_hull_meV_per_atom": 37, "magnetic_order": "ferromagnetic", "kind_of_order_is_decided_in_this_method": false}, "notes_on_the_results": {"notes": ["With 2% less and more volume (steps of 0.02 in ln V), and the shape and atoms relaxed, in the same magnetic order, the pressure changes by +1.49 and −1.39 GPa, which is a bulk modulus of 72.2 GPa. Each 1% of volume changes a by 0.36% and c by 0.28%.", "The integral of the spin density's size, which is 1.24 μB per atom, changes by −1.21% when squeezed and by +1.16% when stretched, so d ln m/d ln V is 0.59. The net moment changes by −0.047 and +0.043 μB per formula unit.", "The remaining notes are on the crystal's structure and ground state.", "The magnetic order is undecided, since the lowest states are too close to rank with confidence."]}, "run_times": {"this_property": ["r²SCAN relaxation in a fixed cell, 7 runs (4 atoms, 2,700 k-points, spin-polarised): from 12 s (1 step) to 22 s (3 steps) on 16 vCPUs (Intel Xeon), summing to 2.0 min."]}}